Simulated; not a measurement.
{"material": "Pnma ZrPtGe(001) on Fm-3m Ag(111)", "family": "joints between two conductors", "design": {"substrate": "Ag", "film": "ZrPtGe", "fit": 1}, "method": "One abrupt interface between two stoichiometric slabs in vacuum, at 0 K, with the film strained to the substrate. Indices are on the axes of each space group's standard setting. Each crystal was relaxed beforehand in r²SCAN+rVV10 in VASP. The learned potential PET-MAD ranked its faces and endings, and with D3 chose the arrangement, and but for magnetic metals and some other magnets set the film's thinning and inner displacements and each slab's far face, which DFT holds as they are. r²SCAN+rVV10 in our DFT code (PAW, 480 eV, dipole correction) relaxed up to 6 Å on each side of the interface, and the same atoms of each slab alone, for up to three pairs of endings. The values are those of the pair with the highest work of separation less the cost of its two cuts, which is the potential's less what the bare slabs gain in DFT.", "check_against_measurements": {"summary": "The works were compared with published values for 30 pairs. The 6 pairs of solid elements, whose values rest on estimated surface energies, were 0.27 J/m² off (root mean square), but the 24 of a metal on a carbide, nitride or boride, mostly measured as liquid drops and then raised by 28% (the median by which the solid metals' calculated surface energies exceed their liquids' measured surface tensions), were 1.3 J/m² too high on average, and their differences hardly beat predicting none (1.15 against 1.26 J/m²). The work functions of 41 faces, nearly all of elements, were 0.31 eV off, and 0.11 eV too low on average. Works between other compounds, and the distance, are unchecked. About a fifth of the library was added after this comparison: most of its magnets, ordered alloys and semimetals, every crystal of over 24 atoms, and those with Pr, Nd or a noble gas.", "properties": {"work of separation": {"bar": "missed, with an error in a change of 1.18 J/m², against a bar of 0.45 and 1.44 for predicting no change", "least_change_taken_as_resolved": "1.45 J/m²"}, "contact potential": {"bar": "missed, with an error in a change of 0.41 eV, against a bar of 0.30 and 0.82 for predicting no change", "least_change_taken_as_resolved": "0.45 eV"}}}, "warnings": ["Nothing tests how far the two crystals would react in time, or whether this interface could be grown. Other faces, endings or oxygen contents can give very different values."], "substrate": {"formula": "Ag", "space_group": "Fm-3m", "lattice_lengths_A": [4.083, 4.083, 4.083], "face": "(111)", "cells_in_the_ending": 1, "outer_planes_before_relaxing": "Ag, Ag at 2.4 Å", "bare_work_function_eV": 4.51}, "film": {"formula": "ZrPtGe", "space_group": "Pnma", "lattice_lengths_A": [6.677, 3.977, 7.685], "face": "(001)", "cells_in_the_ending": 1, "outer_planes_before_relaxing": "Pt, Ge at 0.4 Å, Zr at 0.9 Å, Zr at 1.9 Å", "on_the_relaxed_bare_face": "each element's outermost atom lies at a depth of 0.0 Å for Ge, 0.0 Å for Pt and 0.7 Å for Zr", "note": "The lattice lengths are the unstrained crystal's, and the bare levels the strained film's.", "bare_work_function_eV": 4.5}, "fit": "2 cells of ZrPtGe(001) on 7 of Ag(111), with [110] along [2-31], in 50.5 Å² and 71 atoms; the film is strained by −0.9% and −4.0% in the plane and +2.4% along its normal", "values": {"work_of_separation_J_per_m2": 2.37, "shortest_distance_across_A": 2.62, "contact_potential_eV": -0.01}, "standard_errors": {}, "definitions": {"work_of_separation_J_per_m2": "The energy to part the interface into two relaxed slabs, with the film still strained.", "shortest_distance_across_A": "The shortest distance between an atom of the substrate and one of the film.", "contact_potential_eV": "The film's work function less the substrate's, on the bare faces that join."}, "search": ["the learned potential PET-MAD, with D3's dispersion, relaxed 48 placings of 3 pairs of endings, and has a work of separation of 2.57 J/m² for this one", "ZrPtGe ends, before relaxing and in one cell of its face, in Pt, Ge at 0.4 Å, Zr at 0.9 Å, Zr at 1.9 Å"], "other_endings": ["in the same DFT with ZrPtGe ending in Pt, Pt at 1.0 Å, Ge at 1.4 Å, Zr at 1.9 Å, which ranks 0.31 J/m² behind: contact potential +0.21 eV and work of separation 2.17 J/m², with a bare work function of 4.72 eV for ZrPtGe and Pt–Ag nearest across (its joined cell's furthest atom, of Ag, moved 0.55 Å)", "in the same DFT with ZrPtGe ending in Ge, Zr at 0.5 Å, Zr at 1.5 Å, Ge at 2.0 Å, which ranks 0.53 J/m² behind: contact potential −0.61 eV and work of separation 1.95 J/m², with a bare work function of 3.89 eV for ZrPtGe and Ge–Ag nearest across (its joined cell's furthest atom, of Ag, moved 1.46 Å; less sure, for a rearranged joined cell)"], "bonding": "shortest distance across 2.62 Å (Pt–Ag, the film's atom first); contacts within 1.17 times their covalent radii and 0.7 Å of both atoms' shortest: Pt–Ag 11.9 per nm² at 2.62–2.97 Å, Ge–Ag 9.9 per nm² at 2.67–3.03 Å, Zr–Ag 11.9 per nm² at 3.08–3.32 Å", "structure": {"cell_A": [[-1.443, 7.5, 0.0], [-5.774, -5.0, 0.0], [0.0, 0.0, 35.84]], "symbols": "Ag Ag Ag Ag Ag Ag Ag Ag Ag Ag Ag Ag Ag Ag Ag Ag Ag Ag Ag Ag Ag Ag Ag Ag Ag Ag Ag Ag Ag Ag Ag Ag Ag Ag Ag Pt Ge Zr Zr Ge Pt Pt Ge Zr Zr Ge Pt Pt Ge Zr Zr Ge Pt Pt Ge Zr Zr Ge Pt Pt Ge Zr Zr Ge Pt Pt Ge Zr Zr Ge Pt", "substrate_atoms": 35, "positions_from_the_learned_potential_A": [[-4.33, -0.83, 6.96], [-4.33, -2.5, 9.32], [-2.89, -1.67, 11.67], [-4.34, -0.79, 13.99], [-4.28, -2.47, 16.14], [-5.77, 1.67, 6.96], [-5.77, -0.0, 9.32], [-4.33, 0.83, 11.67], [-5.82, 1.65, 14.09], [-5.83, -0.05, 16.54], [-2.89, 1.67, 6.96], [-2.89, -0.0, 9.32], [-1.44, 0.83, 11.67], [-2.89, 1.68, 14.03], [-2.95, 0.06, 16.4], [-4.33, 4.17, 6.96], [-4.33, 2.5, 9.32], [-2.89, 3.33, 11.67], [-4.31, 4.15, 13.94], [-4.41, 2.51, 16.35], [-5.77, -3.33, 6.96], [-7.22, 2.5, 9.32], [-5.77, 3.33, 11.67], [-5.8, -3.37, 14.01], [-1.48, 7.45, 16.61], [-1.44, 4.17, 6.96], [-1.44, 2.5, 9.32], [-5.77, -1.67, 11.67], [-1.42, 4.15, 14.05], [-1.38, 2.42, 16.42], [-1.44, -0.83, 6.96], [-2.89, 5.0, 9.32], [-1.44, 5.83, 11.67], [-1.45, -0.82, 14.08], [-2.93, 4.96, 16.31], [-3.94, 0.18, 28.87], [-5.28, -3.65, 28.88], [-4.3, 4.99, 28.22], [-5.36, 1.95, 27.21], [-4.22, -0.59, 26.58], [-5.05, -3.0, 26.26], [-2.62, -1.82, 25.15], [-4.89, 3.28, 24.74], [-3.71, 0.87, 24.29], [-4.79, -2.26, 23.18], [-2.37, -1.09, 22.72], [-5.13, 2.56, 22.32], [-3.97, 0.13, 21.19], [-5.29, -3.73, 20.9], [-4.29, 5.02, 20.32], [-5.37, 1.86, 19.17], [-4.19, -0.65, 18.68], [-5.14, -3.05, 18.56], [-1.77, 6.43, 28.87], [-3.11, 2.6, 28.88], [-6.47, -1.26, 28.22], [-1.75, 0.7, 27.21], [-2.05, 5.66, 26.58], [-2.88, 3.25, 26.26], [-6.23, -0.57, 25.15], [-1.28, 2.03, 24.74], [-1.54, 7.12, 24.29], [-2.63, 3.99, 23.18], [-5.97, 0.16, 22.72], [-1.53, 1.31, 22.32], [-1.8, 6.38, 21.21], [-3.13, 2.53, 20.89], [-6.45, -1.23, 20.31], [-1.78, 0.63, 19.17], [-2.04, 5.66, 18.71], [-2.93, 3.26, 18.55]], "relaxed_positions_A": [[-4.33, -0.83, 6.96], [-4.33, -2.5, 9.32], [-2.89, -1.67, 11.67], [-4.34, -0.78, 13.99], [-4.26, -2.46, 16.13], [-5.77, 1.67, 6.96], [-5.77, -0.0, 9.32], [-4.33, 0.83, 11.67], [-5.81, 1.65, 14.08], [-5.82, -0.04, 16.54], [-2.89, 1.67, 6.96], [-2.89, -0.0, 9.32], [-1.44, 0.83, 11.67], [-2.88, 1.69, 14.02], [-2.94, 0.09, 16.39], [-4.33, 4.17, 6.96], [-4.33, 2.5, 9.32], [-2.89, 3.33, 11.67], [-4.3, 4.16, 13.94], [-4.42, 2.51, 16.34], [-5.77, -3.33, 6.96], [-7.22, 2.5, 9.32], [-5.77, 3.33, 11.67], [-5.79, -3.37, 14.01], [-1.48, 7.44, 16.6], [-1.44, 4.17, 6.96], [-1.44, 2.5, 9.32], [-5.77, -1.67, 11.67], [-1.41, 4.15, 14.05], [-1.35, 2.42, 16.44], [-1.44, -0.83, 6.96], [-2.89, 5.0, 9.32], [-1.44, 5.83, 11.67], [-1.46, -0.82, 14.08], [-2.93, 4.96, 16.3], [-3.92, 0.17, 28.89], [-5.26, -3.66, 28.89], [-4.29, 4.98, 28.23], [-5.34, 1.94, 27.22], [-4.2, -0.6, 26.59], [-5.03, -3.01, 26.28], [-2.6, -1.83, 25.16], [-4.88, 3.27, 24.75], [-3.69, 0.86, 24.3], [-4.78, -2.27, 23.18], [-2.36, -1.1, 22.74], [-5.11, 2.56, 22.31], [-3.95, 0.12, 21.2], [-5.27, -3.73, 20.89], [-4.27, 5.03, 20.34], [-5.35, 1.85, 19.2], [-4.17, -0.66, 18.68], [-5.09, -3.08, 18.53], [-1.76, 6.42, 28.89], [-3.1, 2.59, 28.89], [-6.45, -1.27, 28.23], [-1.73, 0.69, 27.22], [-2.03, 5.65, 26.59], [-2.87, 3.24, 26.28], [-6.21, -0.58, 25.16], [-1.27, 2.02, 24.75], [-1.53, 7.11, 24.3], [-2.61, 3.98, 23.17], [-5.95, 0.15, 22.73], [-1.51, 1.32, 22.31], [-1.78, 6.37, 21.24], [-3.1, 2.54, 20.87], [-6.43, -1.23, 20.31], [-1.75, 0.62, 19.21], [-2.03, 5.65, 18.73], [-2.96, 3.25, 18.52]], "largest_force_eV_per_A": 0.014}, "run_times": ["structure search with the learned potential PET-MAD and D3 (71 atoms): 140 s on 16 vCPUs (AMD EPYC).", "r²SCAN+rVV10 relaxation of a slab in our DFT code, 7 runs (35 to 71 atoms): 30 to 468 s each on 16 vCPUs (AMD EPYC).", "r²SCAN+rVV10 single point of a slab in our DFT code, 7 runs (35 to 71 atoms): 38 to 282 s each on 16 vCPUs (AMD EPYC, Intel Xeon)."]}